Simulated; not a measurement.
{"formula": "ScAg3Zn2", "space_group": "P6_3/mmc", "property": "plasma frequency and Fermi velocity", "method": {"name": "r²SCAN", "program": "The DFT code and BoltzTraP2 26.3.1", "known_error": "In our tests on 28 metals, its plasma frequencies missed the measured ones by 13% in the median and were mostly too high, most of all in the magnets Fe and FeSn, at 1.7 and 2.6 times the measured."}, "notes": ["BoltzTraP2 interpolated the bands from 3600 irreducible k-points. The sums over the Fermi surface are at 300 K, without spin–orbit coupling. The plasma frequency is Drude's, unscreened. All electrons are taken to have one mean free path λ, which isn't calculated. Correlations that make electrons heavier are left out."], "values": {"plasma_frequency_eV": 5.66, "rms_fermi_velocity_1e5_m_per_s": 6.76, "resistivity_times_mean_free_path_1e-16_ohm_m2": 10.6, "lowest_plasma_frequency_eV": 5.41, "highest_plasma_frequency_eV": 6.13, "resistivity_times_mean_free_path_along_best_axis_1e-16_ohm_m2": 9.59, "resistivity_times_mean_free_path_along_worst_axis_1e-16_ohm_m2": 11.2}, "structure": {"cell": {"a": 4.514, "c": 11.674}, "sites": [["Sc", "2b", 0, 0, 0.25], ["Ag", "2a", 0, 0, 0], ["Ag", "4f", "1/3", "2/3", 0.1136], ["Zn", "4f", "1/3", "2/3", 0.626]], "relaxed_in": "r²SCAN", "starting_structure": "a calculated one from the Alexandria database"}, "ground_state": {"method": "r²SCAN", "program": "dft", "energy_above_hull_meV_per_atom": 64, "magnetic_order": "none"}, "notes_on_the_results": {"notes": ["The plasma frequency is 5.41 eV in the ab plane and 6.13 along c, with a root mean square of 5.66. On their own k-mesh, these sums have 0.46 states per eV and atom at the Fermi level.", "The resistivity times λ is 11.2 × 10⁻¹⁶ Ω m² in the ab plane and 9.59 along c, with a harmonic mean of 10.6."]}, "run_times": {"this_property": ["r²SCAN single point with band energies (12 atoms, 324 k-points, bands at 42 k-points): 13 s on 4 vCPUs (AMD EPYC).", "r²SCAN single point with band energies, 14 runs (12 atoms, 324 k-points): from 13 s (bands at 108 k-points) to 83 s (bands at 693 k-points) on 16 vCPUs (Intel Xeon), summing to 7.5 min.", "BoltzTraP2, band interpolation and Boltzmann transport, 5 runs (12 atoms, 9 bands): from 6 s (42 irreducible k-points) to 18 s (1,386 irreducible k-points) on 4 vCPUs (AMD EPYC), summing to 44 s.", "BoltzTraP2, band interpolation and Boltzmann transport (12 atoms, 9 bands, 3,600 irreducible k-points): 82 s on 32 vCPUs (Intel Xeon).", "Together these used 2.8 vCPU-hours."]}}